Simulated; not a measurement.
{"formula": "RuPdPt2", "space_group": "R-3m", "property": "relaxed structure and formation energy", "method": {"name": "r²SCAN", "program": "dft", "known_error": "On alloys and other crystals with few anions or none in our tests, it missed measured formation enthalpies by 0.05 eV per atom and volumes by 1.5% on average. Its competing phases and elements may have used any of our builds. Put on one zero, their energies agreed within 0.13 meV per atom in nine of ten, but about one magnetic run in fifty ended in another state."}, "notes": ["A learned potential took the relaxation's first steps, and DFT finished it. No distortion of lower symmetry was looked for, except any that an order of spins or orbitals brings, so the crystal may be unstable against one.", "The values with spin–orbit coupling rest on a further run, with no atom moved. All the others leave it out.", "The hull is built from a list of measured and predicted phases of these elements, in the same method. Most of those were relaxed by a learned potential and then loosely by DFT, which in a few left the potential's cell as it was.", "In our tests the cohesive energies of 22 transition metals missed by 0.4 eV per atom on average, and a compound carries its elements' errors in proportion.", "The states at the Fermi level are averaged over about 0.1 eV.", "The formation energy is relative to hcp Ru, fcc Pd (ferromagnetic in r²SCAN, unlike the real metal; the moments lower that metal by about 10 meV per Pd atom) and fcc Pt.", "Our list of phases has no other structure of this formula, so none was compared."], "caution": "Some of these results are doubtful; see the notes after them.", "structure": {"cell": {"a": 2.756, "c": 26.845}, "sites": [["Ru", "3a", 0, 0, 0], ["Pd", "3b", 0, 0, 0.5], ["Pt", "6c", 0, 0, 0.2525]], "relaxed_in": "r²SCAN", "before_relaxation": {"source": "a calculated one from the Alexandria database", "space_group": "R-3m", "cell": {"a": 2.781, "c": 27.078}, "sites": [["Ru", "3a", 0, 0, 0], ["Pd", "3b", 0, 0, 0.5], ["Pt", "6c", 0, 0, 0.2525]]}}, "values": {"formation_energy_eV_per_atom": 0.003, "energy_above_hull_meV_per_atom": 42, "cohesive_energy_eV_per_atom": 5.44, "band_gap_eV": 0.0, "states_at_fermi_level_per_eV_per_atom": 1.43, "unenhanced_sommerfeld_coefficient_mJ_per_K2_per_mol_of_atoms": 3.38, "density_g_per_cm3": 16.86, "volume_Å3_per_atom": 14.72, "magnetic_order": "none", "list_of_orders": [{"order": "parallel spins (0.5 μB on Ru)", "energy_meV_per_magnetic_atom": 0}, {"order": "spins opposed in all of the Ru–Ru pairs at 9.12 Å (0.5 μB on Ru)", "energy_meV_per_magnetic_atom": 0.1}, {"order": "no moments", "energy_meV_per_magnetic_atom": 5.2}], "formation_energy_with_spin_orbit_eV_per_atom": -0.001, "band_gap_with_spin_orbit_eV": 0.0, "states_at_fermi_level_with_spin_orbit_per_eV_per_atom": 1.29, "dimensions_of_bonding": 3, "is_polar": false, "nearest_neighbours_Å": {"Ru–Pt": 2.69, "Pd–Pd": 2.76}, "neighbours": {"Ru": "6 Pt at 2.69 Å and 6 Ru at 2.76 Å [cuboctahedron]", "Pd": "6 Pd at 2.76 Å and 6 Pt at 2.80 Å [cuboctahedron]", "Pt": "3 Ru at 2.69 Å, 6 Pt at 2.76 Å and 3 Pd at 2.80 Å [cuboctahedron]"}, "lowest_mixture_of_other_formulas": [{"formula": "PdPt", "space_group": "R-3m", "share_of_atoms": 0.5, "formation_energy_eV_per_atom": -0.04, "structure_is_from": "the Materials Project"}, {"formula": "RuPt", "space_group": "P4/nmm", "share_of_atoms": 0.5, "formation_energy_eV_per_atom": -0.037, "structure_is_from": "Alexandria"}], "energy_above_that_mixture_meV_per_atom": 42}, "notes_on_the_results": {"notes": ["No state is clearly lower than this one, of those found from seven collinear starts. The list's distances and energies, per Ru, are from rougher runs with fewer k-points, on the structure relaxed from parallel spins.", "With fewer k-points, parallel spins kept moments of up to 0.5 μB, which their final run lost."]}, "run_times": {"relaxation_and_ground_state": ["The learned potential PET-MAD, first guess at the structure, which DFT may not use (4 atoms): 11 s on 4 vCPUs (AMD EPYC).", "r²SCAN single point, 9 runs: from 7 s (4 atoms, 784 k-points, light settings) to 24 s (4 atoms, 1,600 k-points, spin-polarised, light settings) on 4 vCPUs (Intel Xeon), summing to 2.5 min.", "r²SCAN single point, 6 runs (spin-polarised): from 12 s (8 atoms, 392 k-points, light settings) to 36 s (16 atoms, 400 k-points, light settings) on 16 vCPUs (AMD EPYC), summing to 2.3 min.", "r²SCAN relaxation, 2 runs (4 atoms, 784 k-points, 5 steps): 18 s and 37 s (spin-polarised) on 4 vCPUs (Intel Xeon).", "r²SCAN relaxation, 4 runs: from 10 s (4 atoms, 3,456 k-points, 5 steps) to 46 s (8 atoms, 1,728 k-points, spin-polarised, 5 steps) on 16 vCPUs (AMD EPYC), summing to 1.9 min.", "r²SCAN single point with band energies (4 atoms, 784 k-points, bands at 338 k-points): 22 s on 4 vCPUs (Intel Xeon).", "r²SCAN single point with density of states (4 atoms, 2,646 k-points): 27 s on 4 vCPUs (Intel Xeon).", "r²SCAN+SOC single point with density of states (4 atoms, 2,646 k-points): 40 s on 16 vCPUs (Intel Xeon).", "Together these used 96 vCPU-minutes."]}}